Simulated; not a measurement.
{"formula": "Fe2VO3(PO4)", "space_group": "Cm", "property": "magnetic ground state among collinear orders", "method": {"name": "r²SCAN+U (U = 2.5 eV on Fe and 1 eV on V)", "program": "dft", "known_error": "On oxides and halides with a U in our tests, it told rightly whether a magnet has a net moment or is an antiferromagnet in 158 of 184, missed measured ordered moments by 0.3 μB on average, and gave an order to 10 of 11 that really have none. Its competing phases and elements may have used one too. Put on one zero, their energies agreed within 0.13 meV per atom in nine of ten, but about one magnetic run in fifty ended in another state."}, "notes": ["The moments are spins alone, and a site's is that within a sphere whose radius is about 0.4 of its atom's shortest bond.", "A label such as O3 counts that element's sites, in the structure's order.", "In our tests on oxides, the gap in r²SCAN with a U missed measured ones by 0.5 eV on average, and was about as often too wide as too narrow."], "caution": "Some of these results are doubtful; see the notes after them.", "values": {"magnetic_order": "ferromagnetic", "kind_of_order_is_decided_in_this_method": false, "net_moment_μB_per_formula_unit": 8.0, "magnetisation_T": 0.73, "site_moments_μB": {"Fe": 3.44, "V": 0.13, "O3": 0.04, "O4": 0.04}, "list_of_orders": [{"order": "parallel spins", "energy_meV_per_magnetic_atom": 0}, {"order": "spins opposed in none of the Fe–Fe pairs at 3.29 Å, none at 3.37 Å and all at 4.72 Å", "energy_meV_per_magnetic_atom": 0.1}, {"order": "spins opposed in all of the Fe–Fe pairs at 3.29 Å, none at 3.37 Å and none at 4.72 Å", "energy_meV_per_magnetic_atom": 2.2}, {"order": "spins opposed in all of the Fe–Fe pairs at 3.29 Å, none at 3.37 Å and all at 4.72 Å", "energy_meV_per_magnetic_atom": 2.4}]}, "structure": {"cell": {"a": 6.428, "b": 8.59, "c": 4.72, "beta": 101.43}, "sites": [["Fe", "4b", 0, 0.1916, 0], ["V", "2a", 0.2621, 0, 0.5944], ["P", "2a", 0.7341, 0, 0.4053], ["O", "2a", 0.1279, 0, 0.2471], ["O", "2a", 0.5303, 0, 0.533], ["O", "2a", 0.9165, 0, 0.6741], ["O", "4b", 0.2376, 0.3528, 0.2214], ["O", "4b", 0.2599, 0.1681, 0.7879]], "relaxed_in": "r²SCAN+U (U = 2.5 eV on Fe and 1 eV on V)", "starting_structure": "a calculated one from the Open Quantum Materials Database"}, "ground_state": {"method": "r²SCAN+U", "program": "dft", "energy_above_hull_meV_per_atom": 20}, "notes_on_the_results": {"notes": ["By their coarse meshes of k-points, the list's energies can be several meV off.", "The magnetic order is undecided, since the lowest states are too close to rank with confidence. One of them has opposed spins and no net moment, and the values are for another.", "This is the lowest state found from 11 collinear starts. The list's distances and energies, per Fe, are from rougher runs with fewer k-points, on the structure relaxed from parallel spins. With the full k-points, and relaxed only where that promised a gain, the best other state lies 0.1 meV per Fe higher. In the rougher runs, an opposed order at +2.2 meV per Fe has a gap in r²SCAN+U that is 0.17 eV wider than parallel spins'. The list leaves out further states, from +2.5 up.", "The electrons with a U may settle in several states, and this is the lowest that a search found in this cell."]}}